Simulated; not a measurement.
{"formula": "Li2BeF4", "space_group": "R-3", "property": "dielectric response", "method": {"name": "r²SCAN perturbation theory, at 0 K", "program": "dft", "known_error": "In our tests against measurements, in r²SCAN, electronic permittivities of main-group and closed-shell compounds were typically 4% too high (65 crystals), and static ones under 20 were 4% off (85, mostly measured at room temperature)."}, "notes": ["The indices and the reflectance, at normal incidence, hold well below the gap and above the vibrations, and the polarisability is by Clausius and Mossotti's relation. A single permittivity is a mean over directions, and the single index and the reflectance follow from the mean electronic permittivity. The principal indices are listed lowest first, and the birefringence is their spread.", "Tensors have x along a and y in the plane of a and b, and a Born tensor is that of the atom at its site's listed position, with a row for each direction of the field. An element's sites are numbered in the structure's order.", "The listed frequencies are harmonic, at Γ and transverse, with each degenerate set given once. Stability away from Γ wasn't calculated.", "The remaining notes are on the crystal's structure and ground state.", "The gap of a halide in r²SCAN is typically 25 to 35% too narrow, by our tests."], "structure": {"cell": {"a": 13.257, "c": 8.856}, "sites": [["Li", "18f", 0.0168, 0.2078, 0.0851], ["Li", "18f", 0.0209, 0.2148, 0.4183], ["Be", "18f", 0.0157, 0.2122, 0.7504], ["F", "18f", 0.0057, 0.3237, 0.7512], ["F", "18f", 0.0762, 0.2046, 0.8963], ["F", "18f", 0.0827, 0.21, 0.6067], ["F", "18f", 0.1055, 0.2158, 0.2521]], "relaxed_in": "r²SCAN", "starting_structure": "a measured one from the Crystallography Open Database"}, "values": {"static_permittivity": 3.98, "electronic_permittivity": 1.77, "ionic_permittivity": 2.21, "refractive_index": 1.33, "principal_refractive_indices": [1.329, 1.329, 1.334], "birefringence": 0.005, "reflectance_below_the_gap": 0.02, "electronic_polarisability_Å3_per_formula_unit": 3.65, "static_permittivity_tensor": [[3.92, 0, 0], [0, 3.92, 0], [0, 0, 4.12]], "electronic_permittivity_tensor": [[1.77, 0, 0], [0, 1.77, 0], [0, 0, 1.78]], "born_charges_e": [{"site": "Li1", "mean": 1.01, "tensor": [[1.03, 0.01, 0.03], [0.03, 0.96, -0.02], [-0.01, -0.03, 1.02]]}, {"site": "Li2", "mean": 1.01, "tensor": [[0.99, 0.04, -0.03], [0.02, 1.01, 0.02], [0.01, 0.03, 1.03]]}, {"site": "Be", "mean": 1.75, "tensor": [[1.77, 0.03, -0.01], [0.04, 1.71, -0.01], [0, -0.01, 1.76]]}, {"site": "F1", "mean": -0.94, "tensor": [[-0.97, 0.16, 0.01], [0.15, -1.1, 0], [0, 0, -0.73]]}, {"site": "F2", "mean": -0.94, "tensor": [[-1.01, 0, -0.17], [0, -0.69, 0.02], [-0.17, 0.02, -1.11]]}, {"site": "F3", "mean": -0.95, "tensor": [[-1.03, 0, 0.18], [0, -0.69, 0.01], [0.18, 0, -1.11]]}, {"site": "F4", "mean": -0.94, "tensor": [[-1.27, 0.05, 0.01], [0.05, -0.71, -0.01], [0.01, -0.01, -0.86]]}], "infrared_active_frequencies_cm-1": [97, 98, 106, 116, 119, 143, 147, 154, 189, 205, 252, 258, 274, 305, 338, 346, 354, 362, 380, 387, 433, 433, 454, 460, 469, 475, 482, 492, 503, 507, 519, 519, 603, 641, 778, 780, 804, 823, 864, 877], "permittivity_that_each_adds": [0.01, 0.0, 0.01, 0.13, 0.01, 0.0, 0.0, 0.13, 0.03, 0.06, 0.03, 0.02, 0.12, 0.0, 0.03, 0.01, 0.0, 0.03, 0.06, 0.01, 0.2, 0.01, 0.14, 0.15, 0.24, 0.01, 0.25, 0.07, 0.0, 0.0, 0.0, 0.01, 0.0, 0.0, 0.01, 0.27, 0.13, 0.02, 0.0, 0.01], "other_optical_frequencies_cm-1": [68, 79, 99, 105, 121, 128, 132, 154, 166, 171, 176, 213, 254, 254, 268, 296, 308, 326, 328, 357, 375, 379, 438, 449, 463, 465, 472, 479, 485, 501, 503, 519, 529, 536, 567, 638, 790, 798, 814, 835, 861, 871], "highest_polar_longitudinal_frequency_cm-1": 920}, "measured": ["The measured refractive index is 1.319, for light polarised along c (quoted by Weaver et al., ORNL-2896, 1960).", "The measured refractive index is 1.312, for light polarised in the basal plane (quoted by Weaver et al., ORNL-2896, 1960).", "An index that is measured with visible or near-infrared light lies above its long-wavelength limit, and the more so the nearer the light is to the gap.", "Measured: refractive index 1.3 (rhombohedral).", "Measured: size of the birefringence 0.006 (rhombohedral)."], "ground_state": {"method": "r²SCAN", "program": "dft", "energy_above_hull_meV_per_atom": 0, "magnetic_order": "none"}, "notes_on_the_results": {"notes": ["Of the 2.21 that the ions add to the mean permittivity, 0.27 comes from the vibration at 780 cm⁻¹ (kinetic energy 82% Be and 17% F), 0.25 from that at 482 cm⁻¹ (78% Li and 21% F) and 0.24 from that at 469 cm⁻¹ (72% Li and 28% F). The lowest vibration that adds 0.1 or more is at 116 cm⁻¹ (97% F), and adds 0.13. The polar vibrations' mean frequency, weighted by what each adds and taken over inverse squares, is 282 cm⁻¹. That leaves out those under 116 cm⁻¹, which together add only 0.02.", "The lowest optical vibration's kinetic energy is 88% F, and the highest one's 79% Be and 18% F.", "The structure's symmetry forbids piezoelectricity."]}, "run_times": {"this_property": ["r²SCAN DFPT Γ-point phonons, permittivity and Born charges with their ground state (42 atoms, 3×3×3 k-mesh, further k-points of its own for the field's response): 64 s on 16 vCPUs (AMD EPYC)."]}}